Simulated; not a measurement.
{"material": "I4/mmm MoSi₂(001) on Pm-3m LaPb₃(100)", "family": "joints between two conductors", "design": {"substrate": "LaPb3", "film": "MoSi2", "fit": 1}, "method": "One abrupt interface between two stoichiometric slabs in vacuum, at 0 K, with the film strained to the substrate. Indices are on the axes of each space group's standard setting. Each crystal was relaxed beforehand in r²SCAN+rVV10 in VASP. The learned potential PET-MAD ranked its faces and endings, and with D3 chose the arrangement, and but for magnetic metals and some other magnets set the film's thinning and inner displacements and each slab's far face, which DFT holds as they are. r²SCAN+rVV10 in our DFT code (PAW, 480 eV, dipole correction) relaxed up to 6 Å on each side of the interface, and the same atoms of each slab alone, for up to three pairs of endings. The values are those of the pair with the highest work of separation less the cost of its two cuts, which is the potential's less what the bare slabs gain in DFT.", "check_against_measurements": {"summary": "The works were compared with published values for 30 pairs. The 6 pairs of solid elements, whose values rest on estimated surface energies, were 0.27 J/m² off (root mean square), but the 24 of a metal on a carbide, nitride or boride, mostly measured as liquid drops and then raised by 28% (the median by which the solid metals' calculated surface energies exceed their liquids' measured surface tensions), were 1.3 J/m² too high on average, and their differences hardly beat predicting none (1.15 against 1.26 J/m²). The work functions of 41 faces, nearly all of elements, were 0.31 eV off, and 0.11 eV too low on average. Works between other compounds, and the distance, are unchecked. About a fifth of the library was added after this comparison: most of its magnets, ordered alloys and semimetals, every crystal of over 24 atoms, and those with Pr, Nd or a noble gas.", "properties": {"work of separation": {"bar": "missed, with an error in a change of 1.18 J/m², against a bar of 0.45 and 1.44 for predicting no change", "least_change_taken_as_resolved": "1.45 J/m²"}, "contact potential": {"bar": "missed, with an error in a change of 0.41 eV, against a bar of 0.30 and 0.82 for predicting no change", "least_change_taken_as_resolved": "0.45 eV"}}}, "warnings": ["Nothing tests how far the two crystals would react in time, or whether this interface could be grown. Other faces, endings or oxygen contents can give very different values."], "substrate": {"formula": "LaPb3", "space_group": "Pm-3m", "lattice_lengths_A": [4.921, 4.921, 4.921], "face": "(100)", "cells_in_the_ending": 1, "outer_planes_before_relaxing": "LaPb, Pb₂ at 2.5 Å", "on_the_relaxed_bare_face": "each element's outermost atom lies at a depth of 0.0 Å for Pb and 0.2 Å for La", "bare_work_function_eV": 3.27}, "film": {"formula": "MoSi2", "space_group": "I4/mmm", "lattice_lengths_A": [3.198, 3.198, 7.817], "face": "(001)", "cells_in_the_ending": 1, "outer_planes_before_relaxing": "Si, Mo at 1.3 Å, Si at 2.6 Å", "on_the_relaxed_bare_face": "each element's outermost atom lies at a depth of 0.0 Å for Si and 1.2 Å for Mo", "note": "The lattice lengths are the unstrained crystal's, and the bare levels the strained film's.", "bare_work_function_eV": 4.62}, "fit": "5 cells of MoSi₂(001) on 2 of LaPb₃(100), with [2-10] along [011], in 48.4 Å² and 69 atoms; the film is strained by −2.7% and −2.7% in the plane and +1.5% along its normal", "values": {"work_of_separation_J_per_m2": 2.26, "shortest_distance_across_A": 2.8, "contact_potential_eV": 1.35}, "standard_errors": {}, "definitions": {"work_of_separation_J_per_m2": "The energy to part the interface into two relaxed slabs, with the film still strained.", "shortest_distance_across_A": "The shortest distance between an atom of the substrate and one of the film.", "contact_potential_eV": "The film's work function less the substrate's, on the bare faces that join."}, "search": ["the learned potential PET-MAD, with D3's dispersion, relaxed 32 placings of 2 pairs of endings, and has a work of separation of 2.07 J/m² for this one", "LaPb₃ ends, before relaxing and in one cell of its face, in LaPb, Pb₂ at 2.5 Å", "MoSi₂ ends, before relaxing and in one cell of its face, in Si, Mo at 1.3 Å, Si at 2.6 Å"], "other_endings": ["in the same DFT with LaPb₃ ending in Pb₂, LaPb at 2.5 Å, which ranks 0.64 J/m² behind: contact potential +0.48 eV and work of separation 1.61 J/m², with a bare work function of 4.13 eV for LaPb₃ and Si–Pb nearest across (its joined cell's furthest atom, of Pb, moved 0.46 Å)"], "bonding": "shortest distance across 2.80 Å (Si–Pb, the film's atom first); contacts within 1.17 times their covalent radii and 0.7 Å of both atoms' shortest: Si–Pb 8.3 per nm² at 2.80–2.88 Å, Si–La 16.5 per nm² at 2.93–3.48 Å, Mo–La 4.1 per nm² at 3.62–3.63 Å", "structure": {"cell_A": [[4.921, 4.921, 0.0], [-4.921, 4.921, 0.0], [0.0, 0.0, 38.4]], "symbols": "Pb Pb La Pb Pb Pb La Pb Pb Pb La Pb Pb Pb La Pb Pb Pb La Pb Pb Pb La Pb Si Mo Si Si Mo Si Si Mo Si Si Mo Si Si Mo Si Si Mo Si Si Mo Si Si Mo Si Si Mo Si Si Mo Si Si Mo Si Si Mo Si Si Mo Si Si Mo Si Si Mo Si", "substrate_atoms": 24, "positions_from_the_learned_potential_A": [[0.0, 2.46, 6.54], [-2.47, 4.91, 6.53], [4.91, 4.92, 9.3], [-2.46, 7.38, 8.8], [0.0, 2.46, 11.63], [-2.46, 4.92, 11.63], [0.0, 0.0, 14.09], [2.46, 2.46, 14.09], [-0.0, 2.47, 16.48], [-2.47, 4.93, 16.54], [0.38, 9.38, 19.19], [1.89, 2.8, 19.14], [0.0, 7.38, 6.54], [2.45, 4.91, 6.53], [-0.01, 4.92, 9.3], [2.46, 7.38, 8.8], [0.0, 7.38, 11.63], [2.46, 4.92, 11.63], [0.0, 4.92, 14.09], [2.46, 7.38, 14.09], [0.01, 7.38, 16.5], [2.46, 4.92, 16.67], [-0.4, 5.42, 19.2], [-1.92, 2.16, 19.13], [-2.47, 4.94, 31.87], [1.47, 1.98, 30.57], [-2.47, 4.93, 29.32], [-1.49, 2.97, 28.0], [-2.47, 4.94, 26.7], [1.47, 1.98, 25.4], [-2.47, 4.94, 24.08], [1.48, 1.98, 22.83], [-2.47, 4.93, 21.44], [0.48, 3.95, 31.87], [-0.5, 5.92, 30.57], [0.48, 3.95, 29.32], [1.47, 1.98, 28.0], [0.48, 3.95, 26.7], [-0.5, 5.92, 25.4], [0.48, 3.95, 24.09], [-0.5, 5.9, 22.8], [0.51, 3.88, 21.52], [1.47, 6.9, 31.87], [0.48, 8.87, 30.57], [1.47, 6.9, 29.32], [2.45, 4.94, 28.0], [1.47, 6.9, 26.7], [0.48, 8.87, 25.4], [1.46, 6.91, 24.07], [0.49, 8.89, 22.8], [1.4, 6.94, 21.48], [-0.5, 1.0, 31.87], [-1.49, 2.97, 30.57], [-0.5, 1.0, 29.32], [0.48, 8.87, 28.0], [-0.5, 1.0, 26.7], [-1.49, 2.97, 25.4], [-0.5, 1.0, 24.09], [-1.5, 2.97, 22.83], [-0.53, 1.07, 21.52], [-1.48, 7.89, 31.87], [2.45, 4.93, 30.57], [-1.49, 7.89, 29.32], [-0.5, 5.92, 28.0], [-1.49, 7.89, 26.7], [2.45, 4.94, 25.4], [-1.48, 7.88, 24.07], [2.45, 4.93, 22.83], [-1.41, 7.85, 21.48]], "relaxed_positions_A": [[0.0, 2.46, 6.54], [-2.47, 4.91, 6.53], [4.91, 4.92, 9.3], [-2.46, 7.38, 8.8], [0.0, 2.46, 11.63], [-2.46, 4.92, 11.63], [0.0, 0.0, 14.09], [2.46, 2.46, 14.09], [-0.0, 2.46, 16.6], [-2.46, 4.92, 16.58], [0.38, 9.4, 19.2], [1.87, 2.75, 19.28], [0.0, 7.38, 6.54], [2.45, 4.91, 6.53], [-0.01, 4.92, 9.3], [2.46, 7.38, 8.8], [0.0, 7.38, 11.63], [2.46, 4.92, 11.63], [0.0, 4.92, 14.09], [2.46, 7.38, 14.09], [-0.0, 7.38, 16.55], [2.46, 4.93, 16.75], [-0.4, 5.39, 19.2], [-1.89, 2.2, 19.28], [-2.47, 4.93, 31.89], [1.47, 1.98, 30.59], [-2.47, 4.93, 29.34], [-1.49, 2.97, 28.02], [-2.47, 4.93, 26.72], [1.47, 1.98, 25.41], [-2.47, 4.93, 24.08], [1.49, 1.98, 22.8], [-2.47, 4.93, 21.43], [0.49, 3.95, 31.89], [-0.5, 5.92, 30.59], [0.48, 3.95, 29.34], [1.47, 1.98, 28.02], [0.48, 3.95, 26.72], [-0.5, 5.92, 25.42], [0.48, 3.94, 24.08], [-0.52, 5.89, 22.79], [0.49, 3.86, 21.55], [1.47, 6.9, 31.89], [0.48, 8.87, 30.59], [1.47, 6.9, 29.34], [2.45, 4.93, 28.02], [1.47, 6.9, 26.72], [0.48, 8.87, 25.42], [1.46, 6.89, 24.07], [0.49, 8.9, 22.79], [1.33, 6.96, 21.48], [-0.5, 1.0, 31.89], [-1.49, 2.96, 30.59], [-0.5, 1.0, 29.34], [0.48, 8.87, 28.02], [-0.5, 1.0, 26.72], [-1.49, 2.97, 25.41], [-0.5, 1.01, 24.08], [-1.51, 2.97, 22.8], [-0.51, 1.08, 21.54], [-1.48, 7.89, 31.89], [2.45, 4.93, 30.59], [-1.49, 7.89, 29.34], [-0.5, 5.92, 28.02], [-1.49, 7.89, 26.72], [2.45, 4.93, 25.4], [-1.48, 7.9, 24.07], [2.45, 4.93, 22.78], [-1.34, 7.83, 21.48]], "largest_force_eV_per_A": 0.028}, "run_times": ["structure search with the learned potential PET-MAD and D3 (69 atoms): 121 s on 16 vCPUs (AMD EPYC).", "r²SCAN+rVV10 relaxation of a slab in our DFT code, 5 runs (24 to 69 atoms): 33 to 89 s each on 16 vCPUs (Intel Xeon).", "r²SCAN+rVV10 single point of a slab in our DFT code, 5 runs (24 to 69 atoms): 23 to 132 s each on 16 vCPUs (AMD EPYC, Intel Xeon)."]}